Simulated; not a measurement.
{"formula": "La2ZrS5", "space_group": "Pnma", "property": "the gap, split-off energies, and Rashba and valley splittings of an insulator", "method": {"name": "a study of the band edges with spin–orbit coupling, starting from the crystal as relaxed in r²SCAN", "program": "dft", "settings": {"functional": "r2SCAN"}, "run_in": "r²SCAN with spin–orbit coupling", "as_run": ["The DFT code calculated the crystal again in r²SCAN with spin–orbit coupling, self-consistently and with no atom moved."], "in_general": "The DFT code finds the band edges self-consistently with spin–orbit coupling, on the ground state's structure. A Rashba or other linear coefficient is half the slope at which the spins' branches part, from where time reversal joins them. In r²SCAN, split-off energies lie typically 5% under the measurements in Carrier and Wei (arXiv:cond-mat/0403409). One giant Rashba splitting matches Sakano's photoemission (arXiv:1205.3005). The gaps are too narrow. The DFT code gives the levels and spins. Our own scripts take their differences and slopes, and take the crystal field out of a split-off energy by Hopfield's model."}, "notes": ["The DFT code calculated the crystal again in r²SCAN with spin–orbit coupling, self-consistently and with no atom moved.", "The crystal has an inversion, which with time reversal keeps every level twofold, so no band's spins are split."], "values": {"band_gap_with_spin–orbit_coupling_in_r²SCAN_in_eV": 1.41, "split-off_energy_of_the_valence_edge_in_r²SCAN_in_eV": null, "spin_splitting_at_the_valence_edge_in_r²SCAN_in_meV": 0, "linear_coefficient_of_the_valence_edge's_spin_splitting_in_r²SCAN_in_eV_Å": 0, "share_of_Rashba's_pattern_in_the_valence_edge's_spins_in_r²SCAN_in_%": 0, "share_of_the_valence_edge's_spins_on_one_axis_in_r²SCAN_in_%": null, "overall_share_of_the_valence_edge's_spins_on_one_axis_in_r²SCAN_in_%": null, "split-off_energy_of_the_conduction_edge_in_r²SCAN_in_eV": null, "spin_splitting_at_the_conduction_edge_in_r²SCAN_in_meV": 0, "linear_coefficient_of_the_conduction_edge's_spin_splitting_in_r²SCAN_in_eV_Å": 0, "share_of_Rashba's_pattern_in_the_conduction_edge's_spins_in_r²SCAN_in_%": 0, "share_of_the_conduction_edge's_spins_on_one_axis_in_r²SCAN_in_%": null, "overall_share_of_the_conduction_edge's_spins_on_one_axis_in_r²SCAN_in_%": null, "valley_splitting_of_the_valence_edge_in_r²SCAN_in_meV": 0}, "structure": {"cell": {"a": 11.599, "b": 8.224, "c": 7.445}, "sites": [["La", "8d", 0.1724, 0.0013, 0.0529], ["Zr", "4c", 0.0093, 0.25, 0.5729], ["S", "4c", 0.0046, 0.25, 0.9417], ["S", "4c", 0.19, 0.25, 0.3576], ["S", "4c", 0.2932, 0.25, 0.8368], ["S", "8d", 0.0762, 0.5339, 0.6739]], "relaxed_in": "r²SCAN", "starting_structure": "a measured one from the Crystallography Open Database"}, "notes_on_the_results": {"notes": ["Band gap with the coupling: 1.41 eV, direct, at Γ, against 1.42 eV without it.", "Without the coupling, neither edge is a threefold level that lies clear of the other bands, so no split-off energy is given."]}, "run_times": {"this_calculation": ["r²SCAN+SOC single point with band energies (32 atoms, 18 k-points, with a search for the band edges over many further k-points): 63 s on 16 vCPUs (AMD EPYC)."]}}